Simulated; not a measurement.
{"material": "amorphous Ta₂O₅", "defect": "Ga in place of Ta", "method": "These results are calculated by density functional theory, in the hybrid HSE06 unless a key names another functional. The film is modelled by 6 periodic cells, with no surface, which were chosen from 8 for a low energy and a wide gap. First the learned potential PET-MAD-S 1.6 quenched them from the melt at about 70 K/ps, with springs to keep hot anions from pairing. r²SCAN then aged each by keeping whichever of over 100 local disturbances lowered it, and r²SCAN+rVV10 relaxed it to zero stress. Plain r²SCAN then relaxed its atoms once more. Each site is a random Ta atom of a cell. The film only relaxes about the defect, and isn't melted or annealed with it, so an impurity that was there during growth may be bonded otherwise. Our plane-wave PAW DFT code relaxed each charge at fixed volume and spin, first in r²SCAN (500 eV) from distorted starts and from the neighbouring charges' structures, and then in HSE06 (450 eV) from the best of those, at Γ. Spin–orbit coupling and zero-point motion are left out. Charged cells have Kumagai and Oba's correction, and vertical levels that of Gake et al., both in our own code, with the film's dielectric constants from perturbation theory in r²SCAN, at Γ in one to three of its cells.", "known_error": "In our tests, mostly on vacancies, H and main-group guests in oxides and nitrides, a site's thermodynamic level in HSE06 moved by 0.05 eV in VASP at the same structures (root mean square), by 0.2 in a cell four times as large, and by 0.2 with 60% more starts, which moved a mean of six sites by 0.1. Most hardly moved, and a few by 1 eV or more. Those starts moved HSE06's vertical levels by 0.4 eV, and formation energies in both HSE06 and r²SCAN by 0.2, apart from two sites in Si₃N₄. Where we compared them, HSE06's gaps of such cells lay from about 1.5 eV under measured ones (SiO₂ and AlN) to about 1 over (Nb₂O₅), so whether a level near an edge is in a real film's gap isn't settled.", "check_against_measurements": "In HSE06, eleven vertical levels in amorphous oxides were 0.9 eV from measured absorption, photoemission and detrapping energies (root mean square), which misses our bar of 0.6, though an absorption also has the attraction that these leave out. The error in a change was 1.2 eV, against 2.1 for predicting none. HSE06's thermodynamic levels in two silicate glasses failed against redox potentials in melts: under 80% of pairs were in order, and changes were worse than predicting none. A melt compensates each charge and these cells don't, and the errors follow the defect's charge, by about 1 eV for each unit.", "warnings": [], "definitions": "A level is the Fermi level at which two relaxed charges are equal in energy, whatever barrier lies between them. A vertical level keeps the atoms of its first charge, and has no attraction between electron and hole. Each method's edges are its own highest filled and lowest empty levels of the same cell with nothing added. They can be tail states, and they and the film's own traps can lie on the miscoordinated atoms that a fast quench leaves. U is the level at which a charge gains an electron less that at which it loses one. It is given only at sites where every carrier is on or beside the defect, and the spin on the Ga changes in both steps with no bond between anions made or broken, so its mean needn't be the difference of the mean levels. A carrier counts as spread if under about half of it lies in a sphere of 15 atoms' volume. So small a cell can't hold a shallow, hydrogen-like state. A state with no unpaired electron is spin-restricted. Each method has its own state of each charge, which is the lowest that it found, except that one with a spread carrier has to be 0.7 eV lower to count, and one with a carrier trapped elsewhere 0.5 eV. Charges that weren't tried can be lower, as the film itself can trap further carriers. A bond is any contact within 0.45 Å of the covalent radii's sum that no third atom bridges at over 80°. Formation energies have the Fermi level at the method's own valence edge, and exchange atoms with α-Ga and bcc Ta. They leave out what the glass itself gained, where undoing the defect shows a gain. If the Ga held all the change, its formal valence would be the charge plus 5. An atom's spin or share is that in its Voronoi cell.", "charges_tried": ["0", "−1", "−2", "−3", "−4"], "site": "6 of 6", "place_angstrom": [8.71, 1.35, 3.82], "bonds_of_the_Ta_that_was_there_in_r2scan": "O at 1.84, O at 1.95, O at 1.99, O at 2.01, O at 2.06, O at 2.21 Å", "the_host_cells_atoms_by_number_of_bonds_in_r2scan": {"O": {"2": 54, "3": 21}, "Ta": {"4": 1, "5": 9, "6": 18, "7": 2}}, "structure_before_relaxing_made_from_the_r2scan_host": {"lattice_angstrom": [[11.771, -0.259, -0.158], [-0.258, 11.714, 0.072], [-0.147, 0.063, 10.835]], "positions_angstrom": {"O1": [6.88, 5.65, 2.78], "O2": [3.8, 0.93, 8.19], "O3": [10.75, 1.14, 3.87], "O4": [6.19, 8.53, 7.12], "O5": [8.62, 11.17, 3.33], "O6": [0.07, 5.25, 7.31], "O7": [11.25, 5.93, 4.68], "O8": [5.7, 2.17, 9.89], "O9": [7.59, 6.25, 7.73], "O10": [4.79, 5.9, 7.98], "O11": [0.36, 3.97, 9.86], "O12": [8.88, 4.71, 0.42], "O13": [8.34, 9.63, 6.53], "O14": [4.68, 4.22, 3.54], "O15": [10.03, 8.7, 3.91], "O16": [6.92, 3.32, 1.42], "O17": [3.72, 3.0, 0.75], "O18": [0.02, 7.33, 10.18], "O19": [7.99, 8.76, 2.0], "O20": [2.47, 4.02, 6.28], "O21": [2.38, 10.32, 9.46], "O22": [5.54, 10.63, 3.24], "O23": [1.29, 1.76, 7.26], "O24": [2.24, 11.01, 6.67], "O25": [1.93, 5.25, 3.95], "O26": [4.18, 1.75, 5.39], "O27": [5.2, 10.63, 8.81], "O28": [0.22, 9.36, 5.98], "O29": [8.71, 3.28, 3.51], "O30": [5.91, 9.42, 0.52], "O31": [2.63, 3.12, 8.89], "O32": [11.24, 0.87, 9.79], "O33": [4.19, 6.58, 5.5], "O34": [7.0, 7.18, 4.82], "O35": [10.67, 11.43, 1.7], "O36": [6.95, 1.12, 4.34], "O37": [3.32, 9.97, 1.47], "O38": [2.08, 2.46, 3.25], "O39": [4.24, 0.28, 0.14], "O40": [1.94, 1.11, 10.06], "O41": [7.75, 3.27, 7.35], "O42": [1.88, 0.48, 1.67], "O43": [-0.07, 3.37, 5.35], "O44": [5.27, 11.01, 6.23], "O45": [9.28, 1.61, 5.73], "O46": [8.77, 1.92, 9.84], "O47": [9.37, 9.86, 0.3], "O48": [9.12, 7.62, 10.1], "O49": [10.74, 8.2, 1.55], "O50": [4.25, 6.86, 3.08], "O51": [7.81, 0.35, 7.66], "O52": [9.7, 5.87, 2.59], "O53": [6.9, 6.97, 10.6], "O54": [10.74, 9.3, 8.57], "O55": [1.86, 6.74, 6.01], "O56": [1.03, 7.52, 3.08], "O57": [8.87, 1.57, 1.63], "O58": [0.51, 10.06, 0.28], "O59": [6.21, 4.84, 5.71], "O60": [0.43, 10.75, 3.52], "O61": [9.99, 5.4, 8.98], "O62": [2.64, 8.86, 4.65], "O63": [4.86, 3.24, 7.58], "O64": [4.79, 1.31, 2.74], "O65": [1.16, 0.84, 4.98], "O66": [9.68, 7.58, 6.49], "O67": [11.65, 2.16, 1.5], "O68": [6.76, 0.35, 0.83], "O69": [10.55, 11.29, 6.5], "O70": [6.91, 4.48, 9.39], "O71": [3.49, 8.67, 7.61], "O72": [2.02, 6.32, 8.67], "O73": [3.15, 11.3, 4.21], "O74": [10.78, 2.15, 7.67], "O75": [7.52, 9.66, 9.23], "Ta76": [7.51, 8.73, 10.9], "Ta77": [8.28, 4.61, 2.24], "Ta78": [7.33, 2.0, 0.21], "Ta79": [5.55, 5.86, 4.2], "Ta80": [9.51, 9.79, 2.37], "Ta81": [8.82, 1.89, 7.7], "Ta82": [6.67, 10.31, 7.66], "Ta83": [0.74, 2.27, 9.05], "Ta84": [7.74, 7.66, 6.42], "Ta85": [3.79, 2.84, 2.63], "Ta86": [1.61, 10.39, 4.97], "Ta87": [8.26, 5.8, 9.72], "Ta88": [5.14, 0.19, 4.53], "Ta89": [2.67, 7.04, 4.08], "Ta90": [10.46, 1.18, 0.57], "Ta91": [0.7, 1.01, 3.05], "Ta92": [11.39, 1.3, 5.82], "Ta93": [3.27, 2.45, 6.86], "Ta94": [0.82, 4.99, 5.5], "Ta95": [3.26, 6.86, 7.36], "Ta96": [0.15, 5.69, 9.08], "Ta97": [3.45, 10.6, 8.03], "Ta98": [10.39, 9.36, 6.75], "Ta99": [3.81, 2.0, 9.96], "Ta100": [5.1, 10.8, 1.44], "Ta101": [10.8, 8.6, 10.43], "Ta102": [10.94, 7.14, 3.25], "Ta103": [6.14, 4.61, 7.6], "Ta104": [2.13, 10.98, 0.42], "Ga105": [8.71, 1.35, 3.82]}}, "gap_in_hse06_ev": 4.88, "gap_in_r2scan_ev": 3.79, "levels": [{"charges": "0/−1", "above_valence_edge_in_hse06_ev": 2.11, "below_conduction_edge_in_hse06_ev": 2.76, "above_valence_edge_in_r2scan_ev": 1.16, "notes_on_hse06": ["Here the spin changes on the atoms beside the Ga, and hardly on the Ga itself."]}, {"charges": "−1/−2", "above_valence_edge_in_hse06_ev": 1.3, "below_conduction_edge_in_hse06_ev": 3.58, "above_valence_edge_in_r2scan_ev": 0.52, "notes_on_hse06": ["Here the spin changes on the atoms beside the Ga, and hardly on the Ga itself."]}, {"charges": "−2/−3", "above_valence_edge_in_hse06_ev": 4.67, "below_conduction_edge_in_hse06_ev": 0.21, "above_valence_edge_in_r2scan_ev": 3.85, "notes_on_hse06": ["Here a carrier lies mainly on the film's atoms beyond the defect's first neighbours at charge −3, in a trap that the film has anyway or that the defect made."]}, {"charges": "−3/−4", "above_valence_edge_in_hse06_ev": 5.02, "below_conduction_edge_in_hse06_ev": -0.14, "above_valence_edge_in_r2scan_ev": 4.15, "notes_on_hse06": ["Here it lies above the conduction edge, so charge −4 is at best metastable.", "Here a carrier lies mainly on the film's atoms beyond the defect's first neighbours at charge −3, in a trap that the film has anyway or that the defect made."]}, {"charges": "0/−2", "above_valence_edge_in_hse06_ev": 1.71, "below_conduction_edge_in_hse06_ev": 3.17, "above_valence_edge_in_r2scan_ev": 0.84}], "vertical_levels": [{"from_charge": "−1", "to_charge": "−2", "above_valence_edge_in_hse06_ev": 3.14, "below_conduction_edge_in_hse06_ev": 1.74}, {"from_charge": "−4", "to_charge": "−3", "above_valence_edge_in_hse06_ev": 2.31, "below_conduction_edge_in_hse06_ev": 2.57}], "states_in_hse06": [{"charge": "0", "unpaired_electrons": 0, "carriers": "on or beside the defect", "lowest_of_the_charges_tried_at_fermi_levels": "below 1.71 eV", "formation_energy_in_r2scan_ev": 6.53, "bonds_of_the_added_Ga": "O at 1.79, O at 1.81, O at 1.87, O at 1.90 Å", "new_bonds_between_anions": ["O3–O5 at 1.42 Å"], "unpaired_electrons_tried_in_either_method": [0, 2], "starts": {"HSE06": 2, "r²SCAN": 37}, "largest_force_ev_per_angstrom": 0.021, "relaxed_positions_of_atoms_that_moved_over_0.15_angstrom": {"O1": [7.04, 5.71, 2.96], "O3": [9.81, 0.67, 4.11], "O4": [6.42, 8.52, 7.86], "O5": [9.2, 11.01, 4.09], "O6": [-0.2, 5.12, 7.01], "O7": [11.34, 5.59, 4.14], "O10": [4.62, 5.89, 7.84], "O11": [0.5, 4.1, 9.73], "O12": [8.24, 4.29, 0.28], "O13": [8.22, 9.73, 6.82], "O14": [4.85, 4.32, 3.57], "O15": [10.34, 8.08, 3.2], "O16": [6.39, 3.22, 1.65], "O17": [3.89, 2.99, 0.55], "O18": [-0.15, 7.52, 8.99], "O19": [8.11, 9.23, 2.36], "O21": [2.49, 10.34, 9.32], "O22": [5.27, 10.55, 3.32], "O24": [2.08, 10.87, 6.54], "O25": [2.09, 5.16, 3.87], "O26": [3.97, 1.65, 5.39], "O28": [-0.08, 9.5, 5.89], "O29": [8.22, 3.41, 3.9], "O30": [6.08, 9.42, 0.75], "O32": [11.4, 1.46, 10.39], "O34": [6.8, 7.45, 5.06], "O35": [9.79, 11.49, 1.49], "O36": [6.74, 0.94, 4.82], "O37": [3.39, 9.93, 1.33], "O38": [2.63, 2.59, 3.02], "O41": [7.65, 3.35, 7.85], "O42": [1.69, 0.31, 1.5], "O43": [-0.03, 3.18, 5.11], "O44": [4.74, 10.82, 6.15], "O45": [9.34, 2.07, 6.14], "O46": [8.78, 1.83, 10.04], "O47": [9.88, 9.17, 0.75], "O48": [8.96, 7.73, 9.77], "O49": [11.24, 6.83, 0.6], "O51": [7.81, 0.43, 7.81], "O52": [9.77, 5.25, 2.2], "O53": [7.38, 6.94, 11.36], "O54": [10.63, 9.62, 8.66], "O55": [1.7, 6.69, 5.83], "O56": [1.23, 7.28, 2.71], "O57": [8.87, 2.38, 1.69], "O58": [0.67, 9.65, 0.19], "O59": [6.24, 5.0, 5.78], "O60": [0.02, 10.57, 3.34], "O61": [9.86, 5.22, 9.19], "O62": [2.39, 8.87, 4.48], "O65": [0.72, 0.72, 4.91], "O66": [9.56, 7.75, 6.44], "O67": [11.69, 1.87, 2.3], "O68": [6.83, 0.46, 0.96], "O69": [10.35, 11.41, 6.6], "O70": [6.43, 5.12, 9.47], "O72": [1.88, 6.12, 8.45], "O73": [2.6, 11.56, 3.94], "O74": [10.82, 2.0, 7.98], "O75": [7.76, 10.09, 9.89], "Ta76": [7.77, 8.76, 11.38], "Ta77": [8.16, 4.36, 2.32], "Ta78": [7.3, 2.13, 0.33], "Ta79": [5.64, 6.01, 4.24], "Ta80": [9.94, 9.91, 2.65], "Ta81": [8.79, 1.97, 8.04], "Ta82": [6.92, 10.32, 8.3], "Ta84": [7.68, 7.72, 6.65], "Ta85": [4.44, 2.97, 2.36], "Ta86": [1.33, 10.32, 4.87], "Ta87": [8.14, 5.84, 9.85], "Ta90": [10.42, 1.48, 1.02], "Ta91": [1.5, 1.15, 3.13], "Ta92": [11.28, 1.37, 6.0], "Ta94": [0.82, 4.87, 5.29], "Ta95": [3.11, 6.79, 7.22], "Ta96": [-0.05, 5.65, 8.73], "Ta97": [3.49, 10.53, 7.74], "Ta98": [10.23, 9.53, 6.88], "Ta99": [3.91, 1.86, 9.85], "Ta101": [10.87, 8.33, 10.19], "Ta102": [11.16, 6.59, 2.53], "Ta104": [2.14, 10.82, 0.24], "Ga105": [8.33, 1.76, 4.6]}}, {"charge": "−1", "unpaired_electrons": 1, "carriers": "on or beside the defect", "formation_energy_in_r2scan_ev": 7.69, "correction_included_in_hse06_ev": 0.16, "bonds_of_the_added_Ga": "O at 1.78, O at 1.82, O at 1.86, O at 1.92 Å", "atoms_with_most_spin": [{"atom": "O3", "spin": 0.91, "from_the_added_atom_angstrom": 1.9, "bonds": "Ga at 1.92, Ta at 2.25 Å"}], "other_minima": [{"uncorrected_energy_over_this_in_hse06_ev": -0.06, "unpaired_electrons": 1, "carriers": "some trapped elsewhere in the film"}, {"uncorrected_energy_over_this_in_hse06_ev": 0.5, "unpaired_electrons": 1}, {"uncorrected_energy_over_this_in_hse06_ev": 0.65, "unpaired_electrons": 1}], "unpaired_electrons_tried_in_either_method": [1], "starts": {"HSE06": 4, "r²SCAN": 22}, "largest_force_ev_per_angstrom": 0.026, "relaxed_positions_of_atoms_that_moved_over_0.15_angstrom": {"O1": [7.08, 5.76, 2.98], "O3": [9.97, 0.98, 4.23], "O4": [6.45, 8.46, 8.04], "O5": [9.51, 9.98, 4.56], "O6": [-0.2, 5.21, 6.99], "O7": [11.45, 5.57, 3.94], "O9": [7.71, 6.11, 7.73], "O10": [4.61, 5.91, 7.81], "O11": [0.49, 4.14, 9.74], "O12": [8.21, 4.23, 0.23], "O13": [8.08, 9.73, 6.79], "O14": [4.87, 4.31, 3.58], "O15": [10.63, 8.02, 2.97], "O16": [6.41, 3.24, 1.69], "O17": [3.91, 3.01, 0.54], "O18": [-0.19, 7.58, 8.86], "O19": [8.16, 9.18, 2.35], "O21": [2.55, 10.34, 9.3], "O22": [5.28, 10.6, 3.32], "O24": [2.14, 10.9, 6.51], "O25": [2.18, 5.14, 3.91], "O26": [4.01, 1.71, 5.41], "O28": [0.04, 9.48, 5.91], "O29": [8.3, 3.55, 3.9], "O30": [6.1, 9.41, 0.77], "O32": [11.41, 1.42, 10.44], "O34": [6.73, 7.44, 5.14], "O35": [9.73, 11.43, 1.7], "O36": [6.8, 1.03, 4.78], "O37": [3.37, 9.94, 1.3], "O38": [2.61, 2.59, 2.99], "O41": [7.61, 3.35, 7.99], "O42": [1.71, 0.3, 1.5], "O43": [-0.04, 3.27, 5.14], "O44": [4.79, 10.87, 6.12], "O45": [9.3, 2.19, 6.24], "O46": [8.8, 1.77, 10.13], "O47": [9.89, 9.11, 0.68], "O48": [8.88, 7.74, 9.65], "O49": [11.28, 6.86, 0.35], "O50": [4.4, 6.92, 3.04], "O51": [7.83, 0.44, 7.86], "O52": [9.83, 5.26, 2.05], "O53": [7.49, 6.9, 11.39], "O54": [10.44, 9.61, 8.4], "O55": [1.71, 6.75, 5.78], "O56": [1.42, 7.12, 2.47], "O57": [8.89, 2.38, 1.74], "O58": [0.6, 9.77, 0.0], "O60": [0.12, 10.67, 3.38], "O61": [9.86, 5.21, 9.17], "O62": [2.39, 8.85, 4.35], "O65": [0.78, 0.81, 4.95], "O66": [9.5, 7.74, 6.36], "O67": [11.65, 1.83, 2.33], "O68": [6.82, 0.47, 1.0], "O69": [10.3, 11.51, 6.57], "O70": [6.38, 5.21, 9.5], "O71": [3.45, 8.61, 7.48], "O72": [1.89, 6.17, 8.44], "O73": [2.65, 11.6, 3.95], "O74": [10.81, 2.03, 8.03], "O75": [7.79, 10.14, 9.95], "Ta76": [7.82, 8.75, 11.37], "Ta77": [8.18, 4.42, 2.27], "Ta78": [7.3, 2.14, 0.37], "Ta79": [5.66, 5.98, 4.27], "Ta80": [9.96, 9.8, 2.82], "Ta81": [8.78, 1.98, 8.12], "Ta82": [6.95, 10.3, 8.34], "Ta83": [0.78, 2.36, 9.21], "Ta84": [7.64, 7.72, 6.71], "Ta85": [4.41, 2.98, 2.36], "Ta86": [1.4, 10.32, 4.83], "Ta87": [8.14, 5.84, 9.82], "Ta89": [2.73, 6.96, 3.89], "Ta90": [10.37, 1.39, 1.06], "Ta91": [1.48, 1.12, 3.13], "Ta92": [11.27, 1.45, 6.0], "Ta94": [0.8, 4.96, 5.26], "Ta95": [3.1, 6.82, 7.18], "Ta96": [-0.06, 5.71, 8.73], "Ta97": [3.53, 10.55, 7.72], "Ta98": [10.14, 9.57, 6.5], "Ta99": [3.93, 1.87, 9.82], "Ta101": [10.76, 8.5, 9.95], "Ta102": [11.33, 6.53, 2.21], "Ta104": [2.13, 10.84, 0.19], "Ga105": [8.37, 1.94, 4.65]}}, {"charge": "−2", "unpaired_electrons": 0, "lowest_of_the_charges_tried_at_fermi_levels": "above 1.71 eV and below 4.67 eV", "formation_energy_in_r2scan_ev": 8.2, "correction_included_in_hse06_ev": 0.41, "bonds_of_the_added_Ga": "O at 1.80, O at 1.82, O at 1.83, O at 1.88 Å", "unpaired_electrons_tried_in_either_method": [0], "starts": {"HSE06": 2, "r²SCAN": 18}, "largest_force_ev_per_angstrom": 0.021, "relaxed_positions_of_atoms_that_moved_over_0.15_angstrom": {"O1": [7.08, 5.77, 2.99], "O3": [9.93, 1.06, 4.24], "O4": [6.49, 8.44, 8.06], "O5": [9.54, 9.95, 4.6], "O6": [-0.21, 5.22, 6.95], "O7": [11.44, 5.46, 3.94], "O8": [5.86, 2.17, 9.89], "O9": [7.7, 6.07, 7.73], "O10": [4.6, 5.91, 7.82], "O11": [0.44, 4.07, 9.67], "O12": [8.21, 4.22, 0.21], "O13": [8.11, 9.72, 6.8], "O14": [4.89, 4.33, 3.54], "O15": [10.38, 7.88, 3.01], "O16": [6.43, 3.23, 1.66], "O17": [3.93, 3.04, 0.5], "O18": [-0.18, 7.53, 8.92], "O19": [8.1, 9.23, 2.34], "O20": [2.52, 4.19, 6.31], "O21": [2.55, 10.33, 9.29], "O22": [5.23, 10.61, 3.28], "O24": [2.11, 10.91, 6.5], "O25": [2.22, 5.19, 3.9], "O26": [3.97, 1.73, 5.42], "O28": [0.08, 9.44, 5.93], "O29": [8.2, 3.53, 3.86], "O30": [6.06, 9.4, 0.74], "O32": [11.37, 1.31, 10.34], "O34": [6.78, 7.4, 5.16], "O35": [9.82, 11.42, 1.74], "O36": [6.72, 1.02, 4.72], "O37": [3.35, 9.96, 1.27], "O38": [2.65, 2.68, 2.98], "O41": [7.6, 3.35, 8.03], "O42": [1.7, 0.3, 1.52], "O43": [0.19, 3.2, 5.17], "O44": [4.74, 10.86, 6.07], "O45": [9.17, 2.21, 6.2], "O46": [8.82, 1.75, 10.11], "O47": [9.88, 9.08, 0.71], "O48": [8.88, 7.71, 9.67], "O49": [11.28, 6.84, 0.41], "O50": [4.42, 6.94, 3.05], "O51": [7.87, 0.41, 7.86], "O52": [9.82, 5.18, 2.04], "O53": [7.48, 6.88, 11.4], "O54": [10.44, 9.55, 8.44], "O55": [1.71, 6.78, 5.76], "O56": [1.34, 7.22, 2.58], "O57": [8.91, 2.34, 1.71], "O58": [0.59, 9.78, 0.0], "O60": [0.11, 10.35, 3.32], "O61": [9.85, 5.2, 9.15], "O62": [2.48, 8.91, 4.38], "O63": [4.79, 3.2, 7.72], "O65": [0.69, 0.7, 4.77], "O66": [9.54, 7.71, 6.41], "O67": [11.74, 1.93, 2.19], "O68": [6.84, 0.44, 1.0], "O69": [10.46, 11.46, 6.67], "O70": [6.35, 5.22, 9.51], "O71": [3.43, 8.6, 7.48], "O72": [1.87, 6.14, 8.44], "O73": [2.64, 11.64, 3.93], "O74": [10.78, 2.05, 7.91], "O75": [7.79, 10.13, 9.97], "Ta76": [7.79, 8.74, 11.38], "Ta77": [8.15, 4.41, 2.26], "Ta78": [7.34, 2.1, 0.35], "Ta79": [5.66, 5.98, 4.28], "Ta80": [9.94, 9.75, 2.84], "Ta81": [8.79, 1.98, 8.09], "Ta82": [6.98, 10.29, 8.34], "Ta84": [7.68, 7.7, 6.73], "Ta85": [4.45, 3.01, 2.3], "Ta86": [1.38, 10.33, 4.79], "Ta87": [8.13, 5.82, 9.82], "Ta89": [2.74, 7.02, 3.9], "Ta90": [10.41, 1.36, 1.03], "Ta91": [1.52, 1.23, 3.09], "Ta92": [11.04, 1.39, 5.72], "Ta93": [3.12, 2.54, 6.89], "Ta94": [0.87, 4.95, 5.26], "Ta95": [3.09, 6.8, 7.18], "Ta96": [-0.08, 5.67, 8.7], "Ta97": [3.5, 10.55, 7.68], "Ta98": [10.19, 9.57, 6.52], "Ta99": [3.94, 1.88, 9.76], "Ta101": [10.76, 8.47, 9.98], "Ta102": [11.27, 6.49, 2.26], "Ta103": [6.02, 4.64, 7.7], "Ta104": [2.12, 10.86, 0.16], "Ga105": [8.32, 1.87, 4.55]}}, {"charge": "−3", "unpaired_electrons": 1, "carriers": "some trapped elsewhere in the film", "lowest_of_the_charges_tried_at_fermi_levels": "above 4.67 eV", "formation_energy_in_r2scan_ev": 12.05, "correction_included_in_hse06_ev": 0.68, "bonds_of_the_added_Ga": "O at 1.80, O at 1.82, O at 1.84, O at 1.89 Å", "atoms_with_most_spin": [{"atom": "Ta78", "spin": 0.39, "from_the_added_atom_angstrom": 4.2, "bonds": "O at 1.86, O at 1.93, O at 2.02, O at 2.04, O at 2.07, O at 2.36 Å"}, {"atom": "Ta90", "spin": 0.19, "from_the_added_atom_angstrom": 4.2, "bonds": "O at 1.82, O at 1.91, O at 1.92, O at 1.94, O at 2.13 Å"}], "other_minima": [{"uncorrected_energy_over_this_in_hse06_ev": 0.66, "unpaired_electrons": 1, "carriers": "on or beside the defect"}], "unpaired_electrons_tried_in_either_method": [1], "starts": {"HSE06": 3, "r²SCAN": 29}, "largest_force_ev_per_angstrom": 0.019, "relaxed_positions_of_atoms_that_moved_over_0.15_angstrom": {"O1": [7.04, 5.8, 3.0], "O3": [9.91, 1.09, 4.27], "O4": [6.51, 8.45, 8.1], "O5": [9.51, 9.99, 4.6], "O6": [-0.22, 5.23, 6.95], "O7": [11.43, 5.48, 3.94], "O8": [5.89, 2.15, 9.95], "O9": [7.69, 6.08, 7.73], "O10": [4.58, 5.91, 7.83], "O11": [0.44, 4.09, 9.68], "O12": [8.2, 4.26, 0.23], "O13": [8.09, 9.74, 6.8], "O14": [4.85, 4.36, 3.54], "O15": [10.38, 7.91, 3.04], "O16": [6.43, 3.23, 1.72], "O17": [3.92, 3.04, 0.5], "O18": [-0.2, 7.54, 8.93], "O19": [8.09, 9.21, 2.35], "O20": [2.51, 4.21, 6.34], "O21": [2.56, 10.32, 9.3], "O22": [5.21, 10.61, 3.31], "O24": [2.08, 10.91, 6.52], "O25": [2.21, 5.21, 3.91], "O26": [3.97, 1.76, 5.44], "O27": [5.23, 10.7, 8.67], "O28": [0.06, 9.48, 5.92], "O29": [8.19, 3.58, 3.92], "O30": [6.04, 9.38, 0.75], "O32": [11.42, 1.3, 10.35], "O34": [6.75, 7.4, 5.19], "O35": [9.75, 11.43, 1.75], "O36": [6.7, 1.05, 4.72], "O37": [3.34, 9.96, 1.28], "O38": [2.64, 2.7, 2.97], "O40": [2.03, 1.02, 9.96], "O41": [7.59, 3.38, 8.04], "O42": [1.72, 0.31, 1.54], "O43": [0.2, 3.21, 5.16], "O44": [4.71, 10.87, 6.07], "O45": [9.17, 2.26, 6.21], "O46": [8.93, 1.84, 10.09], "O47": [9.87, 9.1, 0.72], "O48": [8.88, 7.72, 9.7], "O49": [11.28, 6.87, 0.43], "O50": [4.4, 6.97, 3.06], "O51": [7.88, 0.44, 7.89], "O52": [9.78, 5.26, 2.07], "O53": [7.44, 6.9, 11.4], "O54": [10.41, 9.56, 8.44], "O55": [1.69, 6.81, 5.78], "O56": [1.33, 7.24, 2.59], "O57": [8.96, 2.49, 1.77], "O58": [0.58, 9.82, -0.01], "O59": [6.13, 4.9, 5.83], "O60": [0.08, 10.38, 3.32], "O61": [9.83, 5.21, 9.16], "O62": [2.46, 8.94, 4.39], "O63": [4.8, 3.19, 7.76], "O65": [0.68, 0.72, 4.77], "O66": [9.52, 7.73, 6.41], "O67": [11.69, 1.91, 2.16], "O68": [6.84, 0.39, 1.07], "O69": [10.45, 11.48, 6.68], "O70": [6.32, 5.26, 9.51], "O71": [3.43, 8.61, 7.49], "O72": [1.85, 6.17, 8.45], "O73": [2.63, 11.67, 3.96], "O74": [10.8, 2.07, 7.9], "O75": [7.78, 10.16, 9.99], "Ta76": [7.78, 8.75, 11.39], "Ta77": [8.13, 4.43, 2.28], "Ta78": [7.44, 2.04, 0.44], "Ta79": [5.63, 5.98, 4.29], "Ta80": [9.92, 9.79, 2.84], "Ta81": [8.8, 2.02, 8.09], "Ta82": [6.98, 10.31, 8.35], "Ta84": [7.67, 7.71, 6.75], "Ta85": [4.48, 3.01, 2.28], "Ta86": [1.38, 10.38, 4.77], "Ta87": [8.1, 5.83, 9.84], "Ta88": [5.0, 0.31, 4.55], "Ta89": [2.72, 7.05, 3.91], "Ta90": [10.31, 1.36, 0.94], "Ta91": [1.45, 1.31, 3.06], "Ta92": [11.04, 1.41, 5.74], "Ta93": [3.11, 2.56, 6.92], "Ta94": [0.86, 4.97, 5.26], "Ta95": [3.07, 6.82, 7.2], "Ta96": [-0.09, 5.68, 8.71], "Ta97": [3.49, 10.57, 7.69], "Ta98": [10.18, 9.59, 6.5], "Ta99": [4.02, 1.89, 9.77], "Ta101": [10.75, 8.49, 9.99], "Ta102": [11.25, 6.53, 2.28], "Ta103": [6.01, 4.65, 7.72], "Ta104": [2.12, 10.89, 0.17], "Ga105": [8.3, 1.91, 4.57]}}, {"charge": "−4", "unpaired_electrons": 0, "carriers": "on or beside the defect", "formation_energy_in_r2scan_ev": 16.21, "correction_included_in_hse06_ev": 1.22, "bonds_of_the_added_Ga": "O at 1.88, O at 1.88, O at 1.97, Ta at 2.66 Å", "other_minima": [{"uncorrected_energy_over_this_in_hse06_ev": -0.26, "unpaired_electrons": 0, "carriers": "some trapped elsewhere in the film"}, {"uncorrected_energy_over_this_in_hse06_ev": 0.01, "unpaired_electrons": 2, "carriers": "some trapped elsewhere in the film"}], "unpaired_electrons_tried_in_either_method": [0, 2], "starts": {"HSE06": 3, "r²SCAN": 47}, "largest_force_ev_per_angstrom": 0.025, "relaxed_positions_of_atoms_that_moved_over_0.15_angstrom": {"O1": [7.14, 5.73, 3.0], "O2": [3.78, 0.85, 8.06], "O3": [9.74, 1.2, 4.31], "O4": [6.51, 8.48, 8.07], "O5": [9.56, 9.96, 4.61], "O6": [-0.07, 5.22, 6.89], "O7": [11.53, 5.28, 3.92], "O8": [5.95, 2.12, 9.89], "O9": [7.7, 6.09, 7.77], "O10": [4.67, 5.87, 7.84], "O11": [0.46, 4.16, 9.66], "O12": [8.29, 4.16, 0.2], "O13": [8.11, 9.78, 6.82], "O14": [4.95, 4.3, 3.53], "O15": [10.28, 7.7, 3.08], "O16": [6.52, 3.2, 1.72], "O17": [4.05, 3.06, 0.45], "O18": [-0.16, 7.57, 8.95], "O19": [8.1, 9.09, 2.37], "O20": [2.64, 4.32, 6.47], "O21": [2.58, 10.29, 9.33], "O22": [5.22, 10.59, 3.34], "O23": [1.2, 1.9, 7.32], "O24": [2.12, 10.84, 6.51], "O25": [2.36, 5.17, 3.92], "O26": [3.81, 1.74, 5.45], "O28": [0.05, 9.56, 5.99], "O29": [8.24, 3.53, 4.06], "O30": [6.07, 9.42, 0.8], "O32": [11.58, 1.52, 10.76], "O34": [6.85, 7.34, 5.21], "O35": [9.88, 11.34, 1.92], "O36": [6.5, 1.15, 4.65], "O37": [3.34, 10.01, 1.31], "O38": [2.72, 2.78, 2.85], "O40": [2.0, 0.99, 9.97], "O41": [7.73, 3.37, 7.98], "O42": [1.72, 0.33, 1.61], "O43": [0.77, 2.98, 4.94], "O44": [4.75, 10.87, 6.12], "O45": [10.21, 2.78, 6.36], "O46": [8.9, 1.45, 10.45], "O47": [9.87, 9.05, 0.75], "O48": [8.93, 7.69, 9.71], "O49": [11.31, 6.87, 0.47], "O50": [4.49, 6.93, 3.05], "O51": [7.94, 0.42, 7.93], "O52": [9.86, 5.09, 2.06], "O53": [7.4, 6.86, 11.33], "O54": [10.44, 9.64, 8.49], "O55": [1.77, 6.76, 5.73], "O56": [1.36, 7.16, 2.66], "O57": [8.93, 2.37, 1.87], "O58": [0.58, 9.84, 0.02], "O60": [0.13, 10.0, 3.31], "O61": [9.89, 5.25, 9.11], "O62": [2.56, 8.91, 4.4], "O63": [4.8, 3.14, 7.78], "O64": [4.8, 1.2, 2.62], "O65": [0.66, 0.46, 4.63], "O66": [9.57, 7.82, 6.49], "O67": [11.7, 1.9, 2.42], "O68": [6.84, 0.44, 1.07], "O69": [10.35, 11.65, 6.63], "O70": [6.39, 5.1, 9.51], "O71": [3.48, 8.55, 7.48], "O72": [1.9, 6.2, 8.47], "O73": [2.64, 11.62, 3.96], "O74": [10.69, 1.79, 8.49], "O75": [7.79, 10.11, 10.0], "Ta76": [7.77, 8.71, 11.39], "Ta77": [8.2, 4.27, 2.4], "Ta78": [7.45, 2.05, 0.35], "Ta79": [5.71, 5.93, 4.28], "Ta80": [9.95, 9.62, 2.88], "Ta81": [8.92, 2.01, 7.65], "Ta82": [7.0, 10.36, 8.37], "Ta83": [0.67, 2.31, 9.26], "Ta84": [7.71, 7.71, 6.79], "Ta85": [4.55, 2.98, 2.25], "Ta86": [1.37, 10.3, 4.76], "Ta87": [8.14, 5.75, 9.84], "Ta88": [4.91, 0.28, 4.56], "Ta89": [2.81, 7.04, 3.91], "Ta90": [10.36, 1.31, 1.18], "Ta91": [1.57, 1.36, 3.11], "Ta92": [11.13, 1.41, 5.45], "Ta93": [3.01, 2.55, 6.95], "Ta94": [1.02, 4.86, 5.22], "Ta95": [3.14, 6.73, 7.18], "Ta96": [-0.05, 5.7, 8.65], "Ta97": [3.51, 10.49, 7.69], "Ta98": [10.16, 9.71, 6.58], "Ta99": [4.02, 1.88, 9.72], "Ta101": [10.76, 8.47, 10.0], "Ta102": [11.27, 6.4, 2.3], "Ta103": [6.05, 4.55, 7.71], "Ta104": [2.12, 10.9, 0.18], "Ga105": [8.12, 1.98, 5.11]}}]}